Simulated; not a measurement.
{"formula": "Rb2AgBrF8", "space_group": "Immm", "property": "electric field gradients and quadrupole couplings", "method": {"name": "r²SCAN", "program": "dft", "known_error": "In our tests on 74 crystals, 83 quadrupole couplings of various elements lay typically 10% from the measured ones, and within 25% four times in five, though small ones can be far off."}, "notes": ["The gradients are for atoms at rest. Vzz is the tensor's principal value of largest size. A coupling is the size of eQVzz/h, for the isotope's tabulated quadrupole moment Q (Stone, IAEA, INDC(NDS)-0833, 2021). A site's number counts its element's sites in the structure's order.", "The remaining notes are on the crystal's structure and ground state.", "r²SCAN puts Cu's and Ag's filled d levels too high, so such a compound's gap is typically 1 to 2 eV too narrow, and can close."], "values": {"sites": {"Rb": {"Vzz_1e21_V_per_m2": -2.07, "asymmetry": 0.6, "isotope": "87Rb", "quadrupole_coupling_size_MHz": 6.68, "highest_NQR_line_MHz": 3.53}, "Ag": {"Vzz_1e21_V_per_m2": -18.9, "asymmetry": 0.19}, "Br": {"Vzz_1e21_V_per_m2": -159, "asymmetry": 0.01, "Vzz_axis": "along a", "isotope": "79Br", "quadrupole_coupling_size_MHz": 1187, "highest_NQR_line_MHz": 594}, "F1": {"Vzz_1e21_V_per_m2": 19.8, "asymmetry": 0.18}, "F2": {"Vzz_1e21_V_per_m2": 19.8, "asymmetry": 0.2}, "F3": {"Vzz_1e21_V_per_m2": 21.8, "asymmetry": 0.06}}}, "structure": {"cell": {"a": 5.088, "b": 6.447, "c": 12.172}, "sites": [["Rb", "4i", 0, 0, 0.2186], ["Ag", "2b", 0, 0.5, 0.5], ["Br", "2d", 0.5, 0, 0.5], ["F", "4g", 0, 0.2024, 0], ["F", "4j", 0.5, 0, 0.3423], ["F", "8l", 0, 0.2961, 0.3846]], "relaxed_in": "r²SCAN", "starting_structure": "a calculated one, made by putting other elements into a structure from the Materials Project or the Crystallography Open Database and relaxing it with the learned potential PET-OMat"}, "ground_state": {"method": "r²SCAN", "program": "dft", "energy_above_hull_meV_per_atom": 2, "magnetic_order": "none"}, "notes_on_the_results": {"notes": ["By Löwdin's projections, Br's p orbital along the axis of Vzz holds 1.99 electrons, and the two across it 0.81 each on average. These counts move charge from anions to cations, so they compare only between sites with like neighbours, and to about 0.03 electron. In our tests such counts followed large changes of a gradient, but not always those of about 10%."]}, "run_times": {"this_property": ["r²SCAN single point with electric field gradients (12 atoms, 240 k-points): 21 s on 4 vCPUs (Intel Xeon).", "r²SCAN single point (12 atoms, 240 k-points): 40 s on 4 vCPUs (Intel Xeon).", "Together these used 4.1 vCPU-minutes."]}}